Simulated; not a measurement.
{"formula": "CaBiOsO6", "space_group": "P-31c", "property": "electric field gradients and quadrupole couplings", "method": {"name": "r²SCAN", "program": "dft", "known_error": "These runs use the DFT code's usual PAW data, as the ground state did."}, "notes": ["Spin–orbit coupling is left out, which can move the gradients at and beside Bi and Os. In our tests it moved some heavy elements' by next to nothing, and Bi's in Bi₂Se₃ by over half.", "We haven't compared a gradient at Os with measurement, so the known error doesn't cover it.", "The gradients are those of the magnetic state, whose order, uneven filling of the orbitals or slight distortion can give a site a gradient or an asymmetry that the structure's symmetry forbids. Where it makes a site's atoms differ, the largest is given. An NQR line leaves out the hyperfine field of that order, which would split it.", "The gradient at Os depends on how its open d shell is filled, which spin–orbit coupling, left out here, can change. In our tests on four salts of Fe with nearly degenerate d orbitals, the splittings were mostly 1.6 to 3 times too large.", "The remaining notes are on the crystal's structure and ground state.", "Without a U, r²SCAN can turn an insulating oxide or halide with moments into a metal.", "The magnetic orders were compared without spin–orbit coupling, which is strong on Os, and can change which is lowest.", "r²SCAN can give a metal moments that are too large, or that the real one lacks, and can choose the wrong order."], "caution": "Some of these results are doubtful; see the notes after them.", "values": {"sites": {"Ca": {"Vzz_1e21_V_per_m2": 0.7, "asymmetry": 0.01, "isotope": "43Ca", "quadrupole_coupling_size_MHz": 0.692, "highest_NQR_line_MHz": 0.148}, "Bi": {"Vzz_1e21_V_per_m2": 18.6, "asymmetry": 0.0, "Vzz_axis": "along c", "isotope": "209Bi", "quadrupole_coupling_size_MHz": 189, "highest_NQR_line_MHz": 31.5}, "Os": {"Vzz_1e21_V_per_m2": 14.1, "asymmetry": 0.0, "isotope": "189Os", "quadrupole_coupling_size_MHz": 294, "highest_NQR_line_MHz": 147}, "O": {"Vzz_1e21_V_per_m2": -5.72, "asymmetry": 0.82, "isotope": "17O", "quadrupole_coupling_size_MHz": 3.54, "highest_NQR_line_MHz": 0.965}}}, "structure": {"cell": {"a": 5.552, "c": 9.376}, "sites": [["Ca", "2b", 0, 0, 0], ["Bi", "2c", "1/3", "2/3", 0.25], ["Os", "2d", "2/3", "1/3", 0.25], ["O", "12i", 0.0493, 0.3828, 0.637]], "relaxed_in": "r²SCAN", "starting_structure": "a calculated one from the Alexandria database"}, "ground_state": {"method": "r²SCAN", "program": "dft", "energy_above_hull_meV_per_atom": 15, "magnetic_order": "ferromagnetic"}, "notes_on_the_results": {"notes": ["The gradients are for atoms at rest. Vzz is the tensor's principal value of largest size. A coupling is the size of eQVzz/h, for the isotope's tabulated quadrupole moment Q (Stone, IAEA, INDC(NDS)-0833, 2021, and for Bi arXiv:2503.19488).", "By Löwdin's projections in the DFT code, Bi's p orbital along the axis of Vzz holds 0.49 electrons, and the two across it 0.53 each on average. These counts move charge from anions to cations, so they compare only between sites with like neighbours, and to about 0.03 electron. In our tests an imbalance of under 0.2 electron followed the gradient poorly.", "At Ca, Os and O, a coarser mesh of k-points may change the gradient by up to a quarter, or by 0.04 × 10²¹ V/m² where it is small.", "Where the asymmetry is near 1, Vzz's sign and axis say little."]}, "run_times": {"this_property": ["r²SCAN single point with electric field gradients (18 atoms, 768 k-points, spin-polarised): 2.5 min on 16 vCPUs (Intel Xeon).", "r²SCAN single point with electric field gradients on a coarser k-mesh as a check (18 atoms, 360 k-points, spin-polarised): 44 s on 16 vCPUs (Intel Xeon).", "r²SCAN single point (18 atoms, 360 k-points, spin-polarised): 62 s on 16 vCPUs (Intel Xeon).", "Together these used 68 vCPU-minutes."]}}